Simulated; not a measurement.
{"formula": "Ba4AlGe3", "space_group": "Pmm2", "property": "plasma frequency and Fermi velocity", "method": {"name": "r²SCAN", "program": "The DFT code and BoltzTraP2 26.3.1", "known_error": "In our tests on 28 metals, its plasma frequencies missed the measured ones by 13% in the median and were mostly too high, most of all in the magnets Fe and FeSn, at 1.7 and 2.6 times the measured."}, "notes": ["BoltzTraP2 interpolated the bands from 357 irreducible k-points. The sums over the Fermi surface are at 300 K, without spin–orbit coupling. The plasma frequency is Drude's, unscreened. All electrons are taken to have one mean free path λ, which isn't calculated. Correlations that make electrons heavier are left out.", "These are the figures of the magnetic order that is given, and can change much with that order."], "caution": "The crystal's structure or ground state is in some doubt; see the notes after the results.", "structure": {"cell": {"a": 4.347, "b": 5.09, "c": 12.365}, "sites": [["Ba", "1a", 0, 0, 0], ["Ba", "1b", 0, 0.5, 0.4833], ["Ba", "1c", 0.5, 0, 0.2649], ["Ba", "1d", 0.5, 0.5, 0.7707], ["Al", "1a", 0, 0, 0.6827], ["Ge", "1b", 0, 0.5, 0.1942], ["Ge", "1c", 0.5, 0, 0.5625], ["Ge", "1d", 0.5, 0.5, 0.0699]], "relaxed_in": "r²SCAN", "starting_structure": "a calculated one from the Alexandria database"}, "values": {"plasma_frequency_eV": 1.69, "rms_fermi_velocity_1e5_m_per_s": 3.72, "resistivity_times_mean_free_path_1e-16_ohm_m2": 74.2, "lowest_plasma_frequency_eV": 0.43, "highest_plasma_frequency_eV": 2.31, "resistivity_times_mean_free_path_along_best_axis_1e-16_ohm_m2": 44.6, "resistivity_times_mean_free_path_along_worst_axis_1e-16_ohm_m2": 481, "spin_polarisation_of_current_percent": 1}, "ground_state": {"method": "r²SCAN", "program": "dft", "energy_above_hull_meV_per_atom": 33, "magnetic_order": "ferromagnetic", "kind_of_order_is_decided_in_this_method": false}, "notes_on_the_results": {"notes": ["The plasma frequency is 2.31 eV along a, 1.74 along b and 0.43 along c, with a root mean square of 1.69.", "The resistivity times λ is 44.6 × 10⁻¹⁶ Ω m² along a, 62.7 along b and 481 along c, with a harmonic mean of 74.2.", "The mean plasma frequency is 1.20 eV for the majority spin and 1.19 eV for the minority spin, which add in squares. In these sums the two spins have 0.09 and 0.18 states per eV and atom, with root-mean-square velocities of 4.53 and 3.22 × 10⁵ m/s. With one relaxation time, the current's spin polarisation is 1%, in favour of the majority spin.", "The remaining notes are on the crystal's structure and ground state.", "The magnetic order is undecided, since no order with opposed spins was tried. DFT often gives a metal weak moments that the real one lacks, so this one's may not be real."]}, "run_times": {"this_property": ["r²SCAN single point with band energies, 5 runs (8 atoms, 324 k-points, spin-polarised): from 34 s (bands at 150 k-points) to 48 s (bands at 357 k-points) on 16 vCPUs (AMD EPYC), summing to 3.4 min.", "BoltzTraP2, band interpolation and Boltzmann transport, 3 runs (8 atoms, 9 bands): from 3 s (64 irreducible k-points) to 4 s (150 irreducible k-points) on 4 vCPUs (AMD EPYC), summing to 10 s.", "Together these used 54 vCPU-minutes."]}}